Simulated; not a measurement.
{"formula": "TmInSnCl6", "space_group": "P312", "property": "refractive index and optical absorption", "method": {"name": "r²SCAN+rVV10 by independent particles, moved to HSE06's gap, without excitons, local fields, phonons or spin–orbit coupling", "program": "our DFT code", "known_error": "We have no test with 4f electrons held in the core, and in our tests on 54 other crystals with direct gaps over 1.2 eV, it missed the refractive index measured below the gap by 3% on average."}, "notes": ["The 4f electrons of Tm are held in the core, so every transition from or to them is missing, and the real crystal can absorb light below these onsets.", "Spin–orbit coupling, which is left out, narrows the band gap by an estimated 0.14 eV, but hardly changes the least direct one.", "The onsets rest on HSE06's gap, which is too narrow in such halides, and leave out excitons, which lower a real edge and so take back part of that error. In our tests on five, that gap lay from 1.5 eV under the measured edge of absorption to 0.3 above it.", "The remaining notes are on the crystal's structure and ground state.", "Tm is calculated as trivalent, with its 4f electrons held in the core, so their moment and levels are left out. Its PAW file is pslibrary's, regenerated with an added f projector that was set by agreement with VASP.", "Tm's empty 4f level may really lie below the conduction band, and narrow the gap.", "The gap in r²SCAN+rVV10 is usually too narrow, unless a real 4f level lies inside it.", "With spin–orbit coupling a gap in r²SCAN+rVV10 is usually too narrow, so it needn't be nearer the real one than the gap without.", "The ground state's values with spin–orbit coupling are our DFT code's without it, plus the changes that VASP finds in r²SCAN, since our DFT code can't add it with our PAW files that hold 4f electrons in the core."], "caution": "The crystal's structure or ground state is in some doubt; see the notes after the results.", "values": {"refractive_index_at_long_wavelengths": 1.94, "electronic_permittivity": 3.78, "refractive_index_at_589_nm": 2.02, "refractive_index_at_589_nm_by_polarisation": {"across c": 2.04, "along c": 1.98}, "birefringence_at_long_wavelengths": 0.051, "birefringence_at_589_nm": 0.055, "abbe_number": 17, "onset_of_direct_absorption_at_1_per_μm_eV": 4.09, "onset_above_band_gap_eV": 0.03, "onset_of_direct_absorption_at_10_per_μm_eV": 4.52, "direct_absorption_at_589_nm_per_μm": 0, "efficiency_of_an_ideal_solar_cell_0.5_μm_thick_by_direct_absorption_percent": 0.0}, "structure": {"cell": {"a": 7.145, "c": 6.366}, "sites": [["Tm", "1a", 0, 0, 0], ["In", "1d", "1/3", "2/3", 0.5], ["Sn", "1e", "2/3", "1/3", 0], ["Cl", "6l", 0.3089, 0.0242, 0.235]], "relaxed_in": "r²SCAN+rVV10", "starting_structure": "a calculated one from the Alexandria database"}, "ground_state": {"method": "r²SCAN+rVV10", "program": "our DFT code", "energy_above_hull_meV_per_atom": 53, "magnetic_order_without_4f_moments": "none"}, "notes_on_the_results": {"notes": ["Every transition is moved up by 0.55 eV, which makes the least direct gap 4.08 eV, as in HSE06. That is also its band gap, to within 0.02 eV.", "The transition across r²SCAN+rVV10's least direct gap, at Γ, is allowed: its Kane energy 2|p|²/m is 1.26 eV, as a mean over polarisations (0.00 across c and 3.8 along c).", "Some polarisation reaches 1 per μm at 4.08 eV, and at 4.40 eV all of them do, a spread of 0.32 eV. By axis, it is first reached at 4.40 eV across c and 4.08 eV along c.", "Up to 11 eV, the mean ε₂, smoothed by 0.1 eV, has peaks of 8.2 at 5.0 eV and 5.5 at 6.8 eV.", "The remaining notes are on the crystal's structure and ground state.", "The ground state's band edges weren't searched for again with spin–orbit coupling, so its gap with that may be too wide."]}, "run_times": {"this_property": ["Our DFT code, HSE06 single point with band energies (9 atoms, 3×3×3 k-mesh, bands at 5 k-points): 1.8 min on 16 vCPUs (Intel Xeon).", "Our DFT code, r²SCAN+rVV10 single point with independent-particle optics (9 atoms, 80 k-points, 95 bands, k·p interpolation between the k-points): 49 s on 4 vCPUs (Intel Xeon).", "Our DFT code, r²SCAN+rVV10 single point with independent-particle optics (9 atoms, 80 k-points, 1 k-point for the optics, 29 empty bands): 30 s on 4 vCPUs (Intel Xeon).", "Together these used 34 vCPU-minutes."]}}